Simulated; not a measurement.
{"formula": "LaPdSb", "space_group": "P6_3/mmc", "property": "surface energy and work function", "of": {"face": "(1 0 -1 2)", "termination": "PdSb, with 2 La at 0.48 Å beneath it as cut"}, "method": {"name": "r²SCAN+rVV10 on a slab", "program": "dft", "known_error": "In our r²SCAN tests, work functions were 0.2 eV too low on average and up to 0.7 (37 faces of 16 crystals), and five elements' mean surface energies within 21% of measurement; compounds' are untested."}, "notes": ["The surface stress is rough: in our test on one face of a metal, it went from 0.8 to 1.9 N/m with the mesh and the thickness.", "The cut breaks 11.4 La–Pd (3.36 Å), 11.4 La–Sb (3.36 Å) and 3.8 Pd–Sb (2.66 Å) bonds per nm², for the two new faces together.", "The slab is bare and stoichiometric. A learned potential (PET-OMat) chose its cut and starting positions, from which r²SCAN+rVV10 relaxed it, with its middle held. A reconstruction may have been missed, and no other thickness was tried.", "The values leave out spin–orbit coupling."], "caution": "Some of these results are doubtful; see the notes after them.", "values": {"surface_energy_J_per_m2": 1.04, "work_function_eV": 3.29, "tensile_surface_stress_averaged_over_directions_N_per_m": 1.3, "outer_atoms_move_out_from_slab_middle_A": {"Pd": -0.94, "Sb": -0.02}}, "structure": {"cell": {"a": 4.612, "c": 8.206}, "sites": [["La", "2a", 0, 0, 0], ["Pd", "2c", "1/3", "2/3", 0.25], ["Sb", "2d", "1/3", "2/3", 0.75]], "relaxed_in": "r²SCAN+rVV10", "starting_structure": "a calculated one from the Materials Project", "slab": {"atoms": 30, "thickness_A": 14.3, "surface_cell": {"a": 4.61, "b": 11.45, "gamma": 90.0}}}, "ground_state": {"method": "r²SCAN+rVV10", "program": "dft", "energy_above_hull_meV_per_atom": 0, "magnetic_order": "none"}, "notes_on_the_results": {"notes": ["Relaxing forms new Pd–Sb bonds of 2.81 Å in place of severed ones.", "It moves Pd atoms by up to 1.1 Å, so the values are of a face that has rearranged, and may no longer end as it was cut."]}, "run_times": {"this_property": ["The learned potential PET-OMat, first guess at the structure, which DFT may not use (6 atoms): 8 s on 4 vCPUs (Intel Xeon).", "The learned potential PET-OMat, screening and relaxations of candidate slabs, 3 runs (at most 112 atoms): from 32 s (1 face) to 4.5 min (13 faces) on 16 vCPUs (AMD EPYC), summing to 7.2 min.", "r²SCAN+rVV10 relaxation in a fixed cell, 3 runs (cell with vacuum): from 54 s to 1.7 min (both of those: 24 atoms, 40 k-points, 6 steps) on 16 vCPUs (AMD EPYC), summing to 3.9 min.", "r²SCAN+rVV10 single point, 4 runs: from 30 s (12 atoms, 672 k-points) to 96 s (24 atoms, 84 k-points, cell with vacuum) on 16 vCPUs (AMD EPYC), summing to 4.2 min.", "r²SCAN+rVV10 single point, 2 runs (6 atoms): 63 s (1,428 k-points) and 1.7 min (1,380 k-points) on 4 vCPUs (AMD EPYC).", "Together these used 4.3 vCPU-hours.", "These runs were for 3 cuts of its faces together."]}}